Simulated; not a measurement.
{"title": "Infrared bands before and after a step. First ligand exchange, on α-cristobalite SiO₂(101) with 4.9 single silanols per nm²: MoCl₅ binds at O–H and loses Cl as HCl", "sort": "first ligand exchange", "process": "Steps of this sort occur in a precursor's half-cycle of atomic layer deposition. These molecules and this surface are one of many combinations that were calculated for comparison, and need not be a working process.", "equation": "O–H* + MoCl₅ → O–MoCl₄* + HCl", "notation": "A star marks what is bound to the surface.", "surface": "α-cristobalite SiO₂(101) with 4.9 single silanols per nm²", "molecules": ["MoCl₅, molybdenum pentachloride", "HCl, hydrogen chloride"], "series": [{"series": "on several surfaces: MoCl₅ binds at X–H and loses Cl as HCl", "what_changes": "the surface", "here": "α-cristobalite SiO₂(101) with 4.9 single silanols per nm²"}, {"series": "on α-cristobalite SiO₂(101) with 4.9 single silanols per nm²: MCl₅ binds at O–H and loses Cl as HCl", "what_changes": "the central atom M", "here": "Mo"}, {"series": "on α-cristobalite SiO₂(101) with 4.9 single silanols per nm²: a precursor of Mo binds at O–H and loses Cl as HCl", "what_changes": "the rest of the precursor", "here": "MoCl₅"}], "method": {"structures": "The slab was cut from the bulk crystal, with two sheets of tetrahedra. Its lowest layers are held at the bulk's places, and their cut bonds are capped with H. Its top was annealed with the learned potential PET-MAD-S 1.6, and r²SCAN+rVV10 then chose among several forms. The cell has r²SCAN+rVV10's own lattice constants. A learned potential (or in a few steps a rule) proposed the step's product, and r²SCAN+rVV10 in our DFT code relaxed it and the surface before the step. Lower forms may exist. The periodic cell is 12.86 by 12.86 Å at 99°, with about 10 Å of vacuum along z. For this record each method relaxed all but the 40 held atoms again, in that same cell, by our quasi-Newton optimiser on VASP's forces, to 0.015 eV/Å unless a doubt says otherwise.", "dft": "Plane-wave PAW DFT in VASP 6.6.1, with a cutoff of 520 eV, the Γ point alone, Gaussian smearing of 0.01 eV, a dipole correction, and no spin unless a note says so. A value is r²SCAN+rVV10's unless it names another method.", "vibrations": "Each method's force constants are from central differences of its forces, at ±0.03 Å, or ±0.015 Å for an H on C, N, O, F or another H. Only the atoms whose positions are listed move: the added and the reacting groups, some other groups whose bond to H the step stretches, shortens or turns, and some of the atoms that hold them. The others are held in place, and atoms that a translation of the slab relates share their constants.", "bands": "A band gathers nearby modes with one assignment, and gives their summed intensity and their mean wavenumber, weighted by the intensities of r²SCAN+rVV10's modes. Another method's modes, and those with every moving H replaced by D, are matched by overlap, and left out where that is poor. Modes under 300 cm⁻¹ aren't given, nor the slab's own, nor most that are dark because like groups move out of phase. A band's coupling is the kinetic energy that the held neighbours would have as free masses, as a share of its own. It's stated from 4%, where the band is less sure, and the band is left out from 8%, or from 30% for a ligand's own motion. Some that are given still lie among the slab's own phonons, and would mix with them.", "assignments": "Our code makes the assignments, by each bond's share of the potential energy and the bends' kinetic energies. Shares are rough for bends, and for bonds in a ring or a bridge, so a name with a share under half is unsure too. “On” lists a group's bonded neighbours, and a dash says nothing of a bond's order. Symmetric and antisymmetric compare a bridge's bonds to like atoms, and otherwise the like bonds of the atom that is named first. A skeletal bend changes the directions of the named atom's bonds to heavy atoms. Its share is scaled down above 1100 cm⁻¹, where such motion is mostly recoil. A group is called hydrogen-bonded if its H points towards a C, N, O or F within 2.2 Å, and weakly so within 2.6 Å. Those limits are 2.3 and 2.9 Å for a heavier chalcogen or halogen, and 1.8 and 2.05 Å for a hydride. A force constant is the Cartesian one between the bond's two atoms, along the bond, and not a valence one.", "intensities": "An intensity is the usual double-harmonic one, per mole of cells, for only the named directions of the field. The normal one is from the slope of the whole cell's dipole, so it includes the slab's screening, and is that for a field in the vacuum. That slope is found from the forces in fields of ±0.1 V/Å in PBEsol, and otherwise from the displacements. The in-plane one sums both directions, from PBEsol's Born charges by perturbation theory, with no dipole correction. These are rough on so few k-points, and what their sum misses zero by is taken off the slab's own heavy atoms. No in-plane one is given for a structure with spin, a gap under 0.5 eV or Born charges that failed our checks, where a band that looks weak may be strong for a field along the surface.", "anharmonicity": "“With anharmonicity” is an estimate for stretches of H, which takes each bond as a Morse oscillator whose exponent is from DFT's forces at ±0.06 Å, with one exponent for all of a carbon's H. It's rough for hydrogen-bonded groups."}, "known_errors": ["Against 27 measured bands of groups on oxides and nitrides, mostly as powders or films, r²SCAN+rVV10's wavenumbers (with anharmonicity for stretches of H, and otherwise harmonic) are a median 1.5% off, or 27 cm⁻¹, with 11 too high. 25 are within 6%, and the worst is 9% off. Of 24 differences of 20 cm⁻¹ or more between like bands, 19 have the right sign, and their median error is 60%. 2 more measured bands couldn't be matched with a calculated one. 1 hadn't finished, and couldn't turn the verdict. That missed our marks, which were a median of 2.5%, nine in ten within 6%, four signs in five, and differences to 50%.", "Intensities weren't checked on surfaces. In 21 measured bands of 8 small gases, r²SCAN+rVV10's are a median 18% off, and lie between 0.7 and 1.6 times the measured ones, which are themselves unsure by 10 to 20%.", "The former's intensities of over 10 km/mol changed by a median of under 1% (at most 87%).", "The former's intensities of over 10 km/mol changed by a median 3% (at most 25%).", "Wavenumbers are unscaled, and are for this one structure at rest, with its periodic images moving in phase. Overtones, Fermi resonances, line widths, temperature, other conformers and sites, and coupling to groups that are held are all left out."], "before_the_step": {"moving_atoms": "Si₅H₅O₅", "modes_given": "15 of 45", "bands": [{"assignment": "O–H stretch of weakly hydrogen-bonded OH on Si", "at": "O105 O106 O107", "modes": 3, "harmonic_per_cm": {"r²SCAN+rVV10": 3772, "rev-vdW-DF2": 3622, "PBEsol": 3588}, "with_anharmonicity_per_cm": 3582, "harmonic_with_D_per_cm": 2747, "normal_intensity_km_per_mol": {"r²SCAN+rVV10": 13, "rev-vdW-DF2": 8.3, "PBEsol": 4.5}, "bond_Å": {"r²SCAN+rVV10": 0.964, "rev-vdW-DF2": 0.976, "PBEsol": 0.979}, "force_constant_eV_per_Å2": 48.9, "hydrogen_bond": "2.55 Å from H to O"}, {"assignment": "O–H stretch of weakly hydrogen-bonded OH on Si", "at": "O97 O98", "modes": 2, "harmonic_per_cm": {"r²SCAN+rVV10": 3697, "rev-vdW-DF2": 3539, "PBEsol": 3492}, "with_anharmonicity_per_cm": 3499, "harmonic_with_D_per_cm": 2693, "bond_Å": {"r²SCAN+rVV10": 0.968, "rev-vdW-DF2": 0.981, "PBEsol": 0.985}, "force_constant_eV_per_Å2": 47.1, "hydrogen_bond": "2.30 Å from H to O"}, {"assignment": "bend of OH on Si", "at": "O97 O98", "share_percent": 60, "mixed_with": "Si–O stretch of OH on Si (21%); motion of the slab's own bonds (17%)", "modes": 2, "harmonic_per_cm": {"r²SCAN+rVV10": 984, "rev-vdW-DF2": 977, "PBEsol": 992}}, {"assignment": "Si–O stretch of OH on Si", "at": "O97 O98 O105 O106 O107", "share_percent": 52, "mixed_with": "bend of OH on Si (28%); motion of the slab's own bonds (20%)", "modes": 8, "harmonic_per_cm": {"r²SCAN+rVV10": 919, "rev-vdW-DF2": 898, "PBEsol": 910}, "range_per_cm": [890, 957], "by_field_per_cm": {"normal": 926, "in_plane": 914}, "harmonic_with_D_per_cm": 872, "bond_Å": {"r²SCAN+rVV10": 1.63, "rev-vdW-DF2": 1.644, "PBEsol": 1.641}, "force_constant_eV_per_Å2": 26.4}], "strongest_left_out_for_their_coupling": ["torsion of OH on Si"], "agreement": "rev-vdW-DF2's wavenumbers lie a mean 2.8% below r²SCAN+rVV10's, and it agrees on the order of 2 of 2 pairs of bands 20 to 200 cm⁻¹ apart. PBEsol's wavenumbers lie a mean 2.6% below r²SCAN+rVV10's, and it agrees on the order of 2 of 2 pairs of bands 20 to 200 cm⁻¹ apart.", "positions_Å": "Si73 4.94 7.49 11.13; Si74 1.21 10.66 11.13; Si81 4.99 12.28 11.49; Si82 1.27 15.45 11.49; Si83 8.72 9.10 11.49; O97 5.18 8.17 12.60; O98 1.45 11.35 12.60; H101 6.09 8.13 12.93; H102 2.36 11.31 12.93; O105 4.64 11.54 12.91; O106 0.92 14.72 12.91; O107 8.37 8.37 12.91; H109 5.03 10.68 13.07; H110 1.30 13.85 13.07; H111 8.76 7.50 13.07"}, "after_the_step": {"moving_atoms": "MoSi₅H₄O₅Cl₄", "modes_given": "17 of 57", "bands": [{"assignment": "O–H stretch of OH on Si", "at": "O107", "modes": 1, "harmonic_per_cm": {"r²SCAN+rVV10": 3815, "rev-vdW-DF2": 3685, "PBEsol": 3711}, "with_anharmonicity_per_cm": 3629, "harmonic_with_D_per_cm": 2778, "bond_Å": {"r²SCAN+rVV10": 0.962, "rev-vdW-DF2": 0.973, "PBEsol": 0.972}, "force_constant_eV_per_Å2": 49.8}, {"assignment": "O–H stretch of weakly hydrogen-bonded OH on Si", "at": "O97", "modes": 1, "harmonic_per_cm": {"r²SCAN+rVV10": 3731, "rev-vdW-DF2": 3592, "PBEsol": 3594}, "with_anharmonicity_per_cm": 3534, "harmonic_with_D_per_cm": 2719, "bond_Å": {"r²SCAN+rVV10": 0.966, "rev-vdW-DF2": 0.977, "PBEsol": 0.978}, "force_constant_eV_per_Å2": 48.2, "hydrogen_bond": "2.38 Å from H to O"}, {"assignment": "O–H stretch of weakly hydrogen-bonded OH on Si", "at": "O105", "modes": 1, "harmonic_per_cm": {"r²SCAN+rVV10": 3672, "rev-vdW-DF2": 3525, "PBEsol": 3480}, "with_anharmonicity_per_cm": 3463, "harmonic_with_D_per_cm": 2675, "bond_Å": {"r²SCAN+rVV10": 0.968, "rev-vdW-DF2": 0.98, "PBEsol": 0.983}, "force_constant_eV_per_Å2": 46.1, "hydrogen_bond": "2.34 Å from H to Cl"}, {"assignment": "O–H stretch of hydrogen-bonded OH on Si", "at": "O106", "modes": 1, "harmonic_per_cm": {"r²SCAN+rVV10": 3630, "rev-vdW-DF2": 3485, "PBEsol": 3430}, "with_anharmonicity_per_cm": 3411, "harmonic_with_D_per_cm": 2645, "bond_Å": {"r²SCAN+rVV10": 0.969, "rev-vdW-DF2": 0.981, "PBEsol": 0.985}, "force_constant_eV_per_Å2": 45.3, "hydrogen_bond": "2.27 Å from H to Cl"}, {"assignment": "Si–O stretch of OH on Si", "at": "O97 O105 O106 O107", "share_percent": 60, "mixed_with": "motion of the slab's own bonds (19%); bend of OH on Si (15%)", "modes": 4, "harmonic_per_cm": {"r²SCAN+rVV10": 979, "rev-vdW-DF2": 953, "PBEsol": 963}, "range_per_cm": [965, 990], "harmonic_with_D_per_cm": 941, "bond_Å": {"r²SCAN+rVV10": 1.618, "rev-vdW-DF2": 1.632, "PBEsol": 1.628}, "force_constant_eV_per_Å2": 28.1}, {"assignment": "Mo–O stretch of O on Mo and Si", "at": "O98", "share_percent": 34, "mixed_with": "Si–O stretch of O on Mo and Si (28%); bend of OH on Si (16%)", "modes": 1, "harmonic_per_cm": {"r²SCAN+rVV10": 961, "rev-vdW-DF2": 930, "PBEsol": 951}, "bond_Å": {"r²SCAN+rVV10": 1.79, "rev-vdW-DF2": 1.803, "PBEsol": 1.792}, "force_constant_eV_per_Å2": 28.7}, {"assignment": "Si–O stretch of OH on Si", "at": "O105", "share_percent": 42, "mixed_with": "bend of OH on Si (29%)", "modes": 1, "harmonic_per_cm": {"r²SCAN+rVV10": 917, "rev-vdW-DF2": 892, "PBEsol": 908}, "bond_Å": {"r²SCAN+rVV10": 1.623, "rev-vdW-DF2": 1.638, "PBEsol": 1.633}, "force_constant_eV_per_Å2": 27.1}, {"assignment": "bend of OH on Si", "at": "O97 O106 O107", "share_percent": 57, "mixed_with": "Si–O stretch of OH on Si (27%)", "modes": 3, "harmonic_per_cm": {"r²SCAN+rVV10": 876, "rev-vdW-DF2": 857, "PBEsol": 856}, "range_per_cm": [867, 898]}, {"assignment": "torsion of OH on Si", "at": "O97 O106", "coupling_percent": 4, "modes": 2, "harmonic_per_cm": {"r²SCAN+rVV10": 497, "rev-vdW-DF2": 483, "PBEsol": 523}, "range_per_cm": [471, 500], "harmonic_with_D_per_cm": 359}, {"assignment": "antisymmetric Mo–Cl stretch of Cl on Mo", "at": "Cl117 Cl118", "coupling_percent": 5, "modes": 1, "harmonic_per_cm": {"r²SCAN+rVV10": 432, "rev-vdW-DF2": 422, "PBEsol": 433}, "harmonic_with_D_per_cm": 435, "normal_intensity_km_per_mol": {"r²SCAN+rVV10": 1.1, "rev-vdW-DF2": 0.1, "PBEsol": 0.1}, "bond_Å": {"r²SCAN+rVV10": 2.246, "rev-vdW-DF2": 2.253, "PBEsol": 2.236}, "force_constant_eV_per_Å2": 14.7}, {"assignment": "symmetric Mo–Cl stretch of Cl on Mo", "at": "Cl116 Cl117 Cl118", "coupling_percent": 5, "modes": 1, "harmonic_per_cm": {"r²SCAN+rVV10": 402, "rev-vdW-DF2": 391, "PBEsol": 403}, "harmonic_with_D_per_cm": 403, "bond_Å": {"r²SCAN+rVV10": 2.255, "rev-vdW-DF2": 2.262, "PBEsol": 2.244}, "force_constant_eV_per_Å2": 14.0}], "strongest_left_out_for_their_coupling": ["Si–O stretch of O on Mo and Si", "skeletal bend at Mo on four Cl and O", "torsion of OH on Si"], "agreement": "rev-vdW-DF2's wavenumbers lie a mean 3.1% below r²SCAN+rVV10's, and it agrees on the order of 14 of 14 pairs of bands 20 to 200 cm⁻¹ apart. PBEsol's wavenumbers lie a mean 1.6% below r²SCAN+rVV10's, and it agrees on the order of 14 of 14 pairs of bands 20 to 200 cm⁻¹ apart.", "positions_Å": "Si73 4.96 7.44 11.12; Si74 14.07 10.53 11.00; Si81 17.96 12.22 11.52; Si82 14.19 15.44 11.54; Si83 8.80 9.07 11.56; O97 5.13 8.06 12.61; O98 14.16 11.21 12.53; H101 4.99 9.00 12.77; H102 17.34 11.81 13.64; O105 17.77 11.38 12.89; O106 13.78 14.82 12.99; O107 8.70 8.44 13.04; H110 14.42 14.35 13.53; H111 7.99 7.82 13.22; Mo113 13.95 11.03 14.30; Cl115 15.52 12.78 14.75; Cl116 12.44 9.33 14.10; Cl117 15.33 9.67 15.45; Cl118 12.41 12.29 15.33"}, "difference_spectrum": {"about": "r²SCAN+rVV10's harmonic spectrum of the moving groups alone, after the step less before, for a field along the normal, with Gaussian lines 20 cm⁻¹ wide at half height. These are its largest peaks above 1060 cm⁻¹ that come from the bands given, each as the km/mol of one line of the same height. A band that only shifts makes a loss beside a gain, though one of the two can be too low or too weak to be listed. Gases aren't included. Nor are any groups that were held, whose intensities can change by as much or more, as an adsorbate screens or turns them.", "peaks": [{"per_cm": 3815, "mostly": "O–H stretch of OH on Si"}, {"per_cm": 3772, "loss": 12, "mostly": "O–H stretch of weakly hydrogen-bonded OH on Si"}, {"per_cm": 3731, "mostly": "O–H stretch of weakly hydrogen-bonded OH on Si"}, {"per_cm": 3698, "mostly": "O–H stretch of weakly hydrogen-bonded OH on Si"}, {"per_cm": 3672, "mostly": "O–H stretch of weakly hydrogen-bonded OH on Si"}, {"per_cm": 3630, "mostly": "O–H stretch of hydrogen-bonded OH on Si"}], "held_groups": "By PBEsol's forces in fields of ±0.1 V/Å, and with each bond as a local mode, the held bonds' stretches' summed normal intensity goes from 23 to 30 km/mol for 3 O–H."}, "notes": ["The runs after the step had spin. They started from the moments of our DFT code's search for the lowest electronic state, and r²SCAN+rVV10's held the total moment at 1 μB. No other state was tried in VASP.", "Each run's warm-up is at the atoms' fixed density, where VASP warns that the stress and forces aren't correct. Those forces aren't used."], "run_times": ["r²SCAN+rVV10 relaxation in VASP, after a rough warm-up in PBEsol, 2 runs (112 to 116 atoms): 509 to 2,522 s each on 32 vCPUs (AMD EPYC).", "r²SCAN+rVV10 force constants and dipole derivatives by finite differences in VASP, after a rough warm-up in PBEsol, 12 runs (112 to 116 atoms): 931 to 12,230 s each on 32 vCPUs (AMD EPYC, Intel Xeon).", "rev-vdW-DF2 relaxation in VASP, after a rough warm-up in PBEsol, 2 runs (112 to 116 atoms): 1,349 to 3,518 s each on 16 vCPUs (AMD EPYC).", "rev-vdW-DF2 force constants and dipole derivatives by finite differences in VASP, after a rough warm-up in PBEsol, 10 runs (112 to 116 atoms): 891 to 12,865 s each on 16 vCPUs (AMD EPYC, Intel Xeon).", "PBEsol relaxation in VASP, after a rough warm-up in PBEsol, 2 runs (112 to 116 atoms): 649 to 2,760 s each on 16 vCPUs (AMD EPYC).", "PBEsol force constants and dipole derivatives by finite differences in VASP, after a rough warm-up in PBEsol, 10 runs (112 to 116 atoms): 567 to 8,773 s each on 16 vCPUs (AMD EPYC, Intel Xeon).", "PBEsol Born charges by perturbation theory in VASP, after a rough warm-up in PBEsol (112 atoms): 2,656 s on 16 vCPUs (Intel Xeon).", "PBEsol forces in two fields along the normal in VASP, after a rough warm-up in PBEsol, 2 runs (112 to 116 atoms): 276 to 976 s each on 16 vCPUs (AMD EPYC)."]}